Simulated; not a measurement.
{"series": "Exchange of I in MoO2I2 with a co-reactant, in the gas", "what_changes": "the co-reactant", "about": "These values are gathered from the members' own records, and the series may have further members that aren't given here. A pair of members is compared in the methods that have both. The methods disagree on it if two put it in opposite orders, each by more than any stated margin, and it's otherwise too close to tell if one is within that margin. Signs are counted likewise. A percentage is null where the mean size is within the margin. Agreement between methods doesn't show that they're right.", "quantities": [{"quantity": "the reaction's enthalpy at 298 K, in kJ/mol", "methods_and_checks": ["Single points, in Gaussian bases, on PBE0-D3(BJ) structures, with shared vibrational and spin–orbit terms. CCSD(T) is in a triple-zeta basis, with MP2's correction to quadruple zeta. A member may never have been made. The check that follows covers only the members that are marked as within it. On 30 measured exchange enthalpies (nearly all the mean, per ligand, of replacing all of a centre's halides, methyls or hydrides with HF or water), ωB97M-V is off by a mean of 5 kJ/mol (11%), and passes the marks that were set beforehand."], "members": [{"member": "H2, which leaves H on the centre and gives H–I", "ωB97M-V": 115.3, "PBE0-D3(BJ)": 129.0, "r²SCAN-D4": 139.3, "ωB97M(2)": 136.6, "CCSD(T)": 128.3}, {"member": "SiH4, which leaves H on the centre and gives SiH3–I", "ωB97M-V": 54.4, "PBE0-D3(BJ)": 64.3, "r²SCAN-D4": 73.2, "ωB97M(2)": 74.4, "CCSD(T)": 66.9}, {"member": "NH3, which leaves NH2 on the centre and gives H–I", "ωB97M-V": 38.5, "PBE0-D3(BJ)": 48.6, "r²SCAN-D4": 48.7, "ωB97M(2)": 58.2, "CCSD(T)": 50.2}], "agreement": {"margin": 4.0, "all methods": {"on_each_member's_sign": {"agree": 3, "disagree": 0}, "on_each_pair's_order": {"agree": 3, "disagree": 0}}, "PBE0-D3(BJ) against ωB97M-V": {"on_each_member's_sign": {"agree": 3, "disagree": 0}, "on_each_pair's_order": {"agree": 3, "disagree": 0}, "mean_difference": 11.2, "mean_absolute_difference_as_percent_of_the_mean_size": 16.2, "mean_absolute_difference_in_changes_between_members_as_percent_of_their_mean_size": 4.9}, "r²SCAN-D4 against ωB97M-V": {"on_each_member's_sign": {"agree": 3, "disagree": 0}, "on_each_pair's_order": {"agree": 3, "disagree": 0}, "mean_difference": 17.7, "mean_absolute_difference_as_percent_of_the_mean_size": 25.5, "mean_absolute_difference_in_changes_between_members_as_percent_of_their_mean_size": 18.0}, "ωB97M(2) against ωB97M-V": {"on_each_member's_sign": {"agree": 3, "disagree": 0}, "on_each_pair's_order": {"agree": 3, "disagree": 0}, "mean_difference": 20.3, "mean_absolute_difference_as_percent_of_the_mean_size": 29.3, "mean_absolute_difference_in_changes_between_members_as_percent_of_their_mean_size": 2.1}, "CCSD(T) against ωB97M-V": {"on_each_member's_sign": {"agree": 3, "disagree": 0}, "on_each_pair's_order": {"agree": 3, "disagree": 0}, "mean_difference": 12.4, "mean_absolute_difference_as_percent_of_the_mean_size": 17.9, "mean_absolute_difference_in_changes_between_members_as_percent_of_their_mean_size": 1.7}}}, {"quantity": "the saddle point's enthalpy over the separate reactants at 298 K, in kJ/mol", "methods_and_checks": ["Single points, in Gaussian bases, on PBE0-D3(BJ) structures, with shared vibrational and spin–orbit terms. CCSD(T) is in a triple-zeta basis, with MP2's correction to quadruple zeta. A member may never have been made. The check that follows covers only the members that are marked as within it. A check on 9 measured activation energies (of β-hydride elimination from alkyls of B, Al and Ga, and of the decay of SiH4, Si2H6 and GeH4) missed its marks, as only 5 gave a saddle in PBE0. With ωB97M-V added for such saddles, 9 of the same cases give one, and ωB97M-V is off by a mean of 10 kJ/mol (6.3%), and most on Si2H6, whose saddle lies under its products. Its changes between like molecules are 83% off, and too few are clear for a verdict. Any complex of the two reactants isn't calculated here. Where a Lewis acid meets a base such as NH3 or H2O, the barrier from their complex can be higher by 100 kJ/mol or more."], "members": [{"member": "H2, which leaves H on the centre and gives H–I", "note": "PBE0-D3(BJ) gave no saddle here that could be followed down to both sides, so for this barrier the structures and vibrations of the saddle and the reactants are ωB97M-V's.", "ωB97M-V": 145.9, "PBE0-D3(BJ)": 136.0, "r²SCAN-D4": 143.7, "ωB97M(2)": 155.0, "CCSD(T)": 148.6}, {"member": "SiH4, which leaves H on the centre and gives SiH3–I", "ωB97M-V": 112.9, "PBE0-D3(BJ)": 100.2, "r²SCAN-D4": 110.5, "ωB97M(2)": 118.4, "CCSD(T)": 113.5}], "agreement": {"margin": 4.0, "all methods": {"on_each_member's_sign": {"agree": 2, "disagree": 0}, "on_each_pair's_order": {"agree": 1, "disagree": 0}}, "PBE0-D3(BJ) against ωB97M-V": {"on_each_member's_sign": {"agree": 2, "disagree": 0}, "on_each_pair's_order": {"agree": 1, "disagree": 0}, "mean_difference": -11.3, "mean_absolute_difference_as_percent_of_the_mean_size": 8.7, "mean_absolute_difference_in_changes_between_members_as_percent_of_their_mean_size": 8.5}, "r²SCAN-D4 against ωB97M-V": {"on_each_member's_sign": {"agree": 2, "disagree": 0}, "on_each_pair's_order": {"agree": 1, "disagree": 0}, "mean_difference": -2.3, "mean_absolute_difference_as_percent_of_the_mean_size": 1.8, "mean_absolute_difference_in_changes_between_members_as_percent_of_their_mean_size": 0.6}, "ωB97M(2) against ωB97M-V": {"on_each_member's_sign": {"agree": 2, "disagree": 0}, "on_each_pair's_order": {"agree": 1, "disagree": 0}, "mean_difference": 7.3, "mean_absolute_difference_as_percent_of_the_mean_size": 5.6, "mean_absolute_difference_in_changes_between_members_as_percent_of_their_mean_size": 10.9}, "CCSD(T) against ωB97M-V": {"on_each_member's_sign": {"agree": 2, "disagree": 0}, "on_each_pair's_order": {"agree": 1, "disagree": 0}, "mean_difference": 1.65, "mean_absolute_difference_as_percent_of_the_mean_size": 1.3, "mean_absolute_difference_in_changes_between_members_as_percent_of_their_mean_size": 6.4}}}]}